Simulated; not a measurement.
{"formula": "La6Al2Ge", "space_group": "P-62m", "property": "orbital make-up of the electronic states", "method": {"name": "r²SCAN, with Löwdin's projections of the states", "program": "our DFT code", "known_error": "In our tests on 61 crystals, our DFT code and VASP agreed within 0.05 eV on a centre and 1 point on a share nine times in ten, but another choice of orbitals often changes a share by 10 to 60% of itself, and typically moves a centre by 0.1 eV, or by 0.3 for an early metal's d and 0.7 for a metal's p."}, "notes": ["Our DFT code projects the states on free atoms' orbitals, made orthogonal by Löwdin's method, and our own script averages over energy, so counts and shares are approximate.", "A shell's centre is the mean energy of the middle 80% of its filled states, over all its element's atoms, and its marks are the means around their 10% and 90% points. Its count includes its share of the bonds, so a formally empty shell has one too.", "Energies are from the Fermi level, and states are counted down to −12 eV, or −17 for La 5d, Al 3p, Ge 4s and Ge 4p. A shell may have gaps between its marks, so its centre is a mean and needn't be a level. Weight in a distant band can pull a mark far out, and the centre too.", "Densities of states are of both spins, and are converged to about 5%, except beside narrow peaks and in dips. Those at the Fermi level are averaged over about 0.1 eV, so beside a steep edge they take in its tail.", "The rest of the states lies in shells that aren't named, such as most elements' outer s, or in no orbital, as between the atoms. Most metals' empty p shells aren't projected on, so their neighbours' counts and shares take in part of that weight.", "The d shell of La is wide enough to take in part of the neighbours' states, so its weight in the filled states and at the Fermi level can be too high.", "The f shell of La is empty in the free atom, so its count is mixed in from other states, and its weight in the filled states and at the Fermi level depends much on the projection.", "The remaining notes are on the crystal's structure and ground state.", "r²SCAN can give a metal moments that are too large, or that the real one lacks, and can choose the wrong order."], "values": {"filled_shells": {"La 5d": {"electrons_per_atom": 2.2, "centre_eV": -1.31, "lower_mark_eV": -3.9, "upper_mark_eV": -0.3}, "La 4f": {"electrons_per_atom": 0.1, "centre_eV": -0.93, "lower_mark_eV": -2.7, "upper_mark_eV": -0.2}, "Al 3p": {"electrons_per_atom": 2.1, "centre_eV": -1.06, "lower_mark_eV": -2.2, "upper_mark_eV": -0.4}, "Ge 4s": {"electrons_per_atom": 1.3, "centre_eV": -8.03, "lower_mark_eV": -8.1, "upper_mark_eV": -7.8}, "Ge 4p": {"electrons_per_atom": 2.9, "centre_eV": -1.94, "lower_mark_eV": -2.6, "upper_mark_eV": -0.9}}, "states_at_the_fermi_level_per_eV_per_atom": 0.71, "mean_states_per_eV_per_atom_in_ranges_from_the_fermi_level": {"−1.5 to 0 eV": 1.02, "−0.3 to 0 eV": 0.65, "0 to 0.3 eV": 1.09, "0 to 1.5 eV": 1.22}, "shares_at_the_fermi_level_percent": {"La 5d": 70, "Al 3p": 10, "La 4f": 7, "Ge 4p": 3, "the rest": 10}, "states_at_the_fermi_level_per_eV_per_atom_of_its_element": {"La 5d": 0.74, "La 4f": 0.073, "Al 3p": 0.33, "Ge 4s": 0.027, "Ge 4p": 0.18}}, "structure": {"cell": {"a": 8.525, "c": 4.542}, "sites": [["La", "3f", 0.2602, 0, 0], ["La", "3g", 0.6004, 0, 0.5], ["Al", "2c", "1/3", "2/3", 0], ["Ge", "1b", 0, 0, 0.5]], "relaxed_in": "r²SCAN", "starting_structure": "a calculated one from the Alexandria database"}, "ground_state": {"method": "r²SCAN", "program": "our DFT code", "energy_above_hull_meV_per_atom": 40, "magnetic_order": "ferromagnetic"}, "notes_on_the_results": {"notes": ["Within 1.5 eV of the Fermi level the density of states, per eV and atom and averaged over about 0.1 eV, is highest (1.89) at the upper end of that range. Within 1.5 eV of the Fermi level it is lowest (0.64) at −0.15 eV."]}, "run_times": {"this_property": ["Our DFT code, r²SCAN single point with density of states (9 atoms, 200 k-points, 1,215-point k-mesh for the density of states, spin-polarised): 71 s on 16 vCPUs (AMD EPYC)."]}}